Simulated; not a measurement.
{"property": "how strain changes a hop's barrier", "host": "4H-SiC", "formula": "SiC", "defect": "an interstitial Cr", "symbol": "Cr_i", "method": "Plane-wave PAW DFT, in a supercell of 160 sites with one k-point away from Γ, Gaussian smearing of 0.01 eV and no symmetry, at 0 K and without vibrations, dispersion or spin–orbit coupling. The starts are the lowest form and the highest saddle of the lowest path for long-range travel that a search with elastic bands had found in r²SCAN, without strain and with an older build. r²SCAN relaxed the atoms to 0.005 eV/Å without strain, and to 0.01 at each strain of the series. The saddle, to twice those forces, came from a minimum-mode search that tested its curvature and order once but not its ends, and was mostly followed by relaxations across that mode and our own Newton steps along it. HSE06 and PBEsol each moved the atoms again, without strain. Each method has its own lattice and elastic constants, and its cutoff's middle is 570 eV in r²SCAN, 390 eV in HSE06 and 390 eV in PBEsol. Each relaxed cell was searched for lower electronic states, with an open shell's net spin held. A strained one starts from the unstrained structure and magnetic order, so another form may come lower under strain. Dipoles come from the stress less the perfect supercell's, averaged over the defect's own symmetry. Charged formation energies have Kumagai and Oba's correction, with r²SCAN's static permittivity and its slope in the strain. Their dipoles take the band edge's own slope, in place of the program's estimated offset. A barrier is a plain difference of energies.", "known_error": "This kind missed its check against measurements. The main methods missed five measured migration volumes, all small, by 93% of their mean size on average. Only one was in a host with a gap, germanium, where r²SCAN has the right sign but over twice the size. No saddle's anisotropy was checked. A migration volume can depend on the supercell's size, mostly in oxides and Ge. In r²SCAN a larger supercell changed 13 of 77 migration volumes by over 10% and 0.5 Å³, with a median of 19% among those. Ten of them were among the 32 in oxides, and two among the five in Ge.", "definitions": "Strain and stress are positive in tension. The conventional cell's a lies along x and its b in the plane of x and y, and tensors are listed as xx, yy, zz, yz, xz and xy. The elastic dipole is minus the formation energy's slope in the strain, with the atoms' chemical potentials fixed. The relaxation volume is that energy's slope in the pressure, where 1 Å³ is 6.24 meV/GPa. It's the crystal's change of volume at a fixed number of sites. An atom's listed neighbours are only its nearest, and may leave out bonds that are over about a tenth longer. A charged defect's values depend on where its electrons go, and have the Fermi level tied to the valence band's top unless they name the conduction band. Where a strain splits either edge, dipoles and slopes take its mean. The barrier is the saddle's energy over the lowest form's, which needn't lie beside it, and leaves out the defect's formation. The migration dipole is the saddle's less the mean over the lowest form's orientations, and a positive migration volume means that pressure raises the barrier. Under biaxial strain the crystal is a film on the named plane with a free face, and under uniaxial stress a bar along the named direction with free sides, both by linear elasticity. Slopes are for the printed orientation under each equivalent plane or direction. The series takes at each sign the one that lowers the energy most, as if the defect could turn, and does so for the form and the saddle separately, so it gives the easiest copy of this hop, which needn't be enough for long-range travel. The barrier's slopes hold only while a strain splits the lowest form's orientations by less than kT.", "notes": ["By the search, a change of spin on the way could lower the barrier.", "This charge needn't be the stable one at a given Fermi level.", "Without strain, one such path runs only within one plane, or any equivalent one, and the search found none as low that spreads further.", "All the methods share a supercell and k-point that needn't have the host's symmetry. Where an unpaired electron has nearly equal orbitals to choose from, that can pick one or turn the dipole.", "At a uniaxial strain of +1% in r²SCAN, the saddle may have changed its form, as an atom moved 0.44 Å and its energy is 36 meV higher than the stresses account for.", "At a uniaxial strain of +1% in r²SCAN, the search took the saddle to another electronic state, 0.08 eV lower.", "At some strains the program doubted the state or energy of the saddle (changed_orbitals).", "The series has no value for the saddle at a biaxial strain of +2%, since its run didn't finish."], "host_crystal": {"space_group": "P6_3mc", "a_b_c_Å": {"r²SCAN": [3.078, 3.078, 10.077], "HSE06": [3.073, 3.073, 10.056], "PBEsol": [3.078, 3.078, 10.075]}, "volume_per_atom_Å3": {"r²SCAN": 10.33, "HSE06": 10.28, "PBEsol": 10.33}, "bulk_modulus_GPa": {"r²SCAN": 227, "HSE06": 233, "PBEsol": 222}, "elastic_constants_in_r²SCAN_GPa": {"C11": 525, "C12": 108, "C13": 51, "C33": 573, "C44": 172, "C66": 208}, "band_gap_eV": {"r²SCAN": 2.61, "HSE06": 3.15, "PBEsol": 2.12}, "gap_under_pressure_meV_per_GPa": {"r²SCAN": 2.3, "HSE06": 2.4, "PBEsol": 1.1}}, "lowest_form": {"charge": 1, "net_spin_μB": 1, "structure_in_r²SCAN": {"point_group_within_0.04_Å": "3m", "in_words": "One Cr lies between the sites, with 3 Si at 2.13 Å, 6 C at 2.14 to 2.27 Å and 3 Si at 2.54 Å. The largest moments, in μB, are 0.79 on Cr.", "nearest_atoms_Å": ["Cr 0.00 0.00 0.00", "Si 1.69 0.98 -0.85", "Si 0.00 -1.95 -0.85", "Si -1.69 0.97 -0.85", "C 1.56 0.91 1.14", "C -0.01 -1.81 1.14", "C -1.57 0.91 1.14", "C 1.54 -0.89 -1.40", "C 0.00 1.78 -1.40", "C -1.55 -0.89 -1.40", "Si 1.58 -0.91 1.77", "Si 0.00 1.83 1.77", "Si -1.58 -0.91 1.77"]}, "Bader_charges_and_volumes_in_r²SCAN": "Cr +0.48 e and 8.7 Å³; the perfect host's C -2.89 e and 16.5 Å³; the perfect host's Si +2.89 e and 4.2 Å³", "elastic_dipole_eV": {"r²SCAN": [15.5, 15.5, 4.0, 0.0, 0.0, 0.0], "HSE06": [15.1, 15.1, 3.7, 0.0, 0.0, 0.0], "PBEsol": [14.6, 14.6, 1.3, 0.0, 0.0, 0.0]}, "relaxation_volume_Å3": {"r²SCAN": 8.2, "HSE06": 7.8, "PBEsol": 7.3}, "relaxation_volume_with_the_Fermi_level_at_the_conduction_band_Å3": {"r²SCAN": 8.6, "HSE06": 8.1, "PBEsol": 7.5}}, "saddle": {"charge": 1, "net_spin_μB": 1, "structure_in_r²SCAN": {"point_group_within_0.04_Å": "1", "in_words": "One Cr lies between the sites, with 1 C at 1.75 Å, 2 C at 2.03 to 2.17 Å, 2 Si at 2.04 to 2.13 Å, 1 C at 2.35 Å, 1 Si at 2.38 Å and 1 Si at 2.53 Å. The host's other largest moves are Si by 0.60 Å, Si by 0.48 Å and C by 0.31 Å. The largest moments, in μB, are 0.80 on Cr.", "nearest_atoms_Å": ["Cr 0.00 0.00 0.00", "C -0.20 -1.46 0.95", "C -0.17 0.55 -1.95", "Si -0.19 0.95 1.79", "Si -0.21 -1.38 -1.61", "C 1.37 1.49 0.78", "C -1.69 1.44 0.76", "Si 1.41 1.46 -1.24", "Si -1.72 1.42 -1.21"]}, "Bader_charges_and_volumes_in_r²SCAN": "Cr +0.34 e and 10.5 Å³", "elastic_dipole_eV": {"r²SCAN": [15.4, 20.6, 34.9, 5.8, -0.4, 2.5], "HSE06": [15.0, 20.6, 34.6, 5.6, -0.4, 2.8], "PBEsol": [12.7, 20.7, 30.3, 4.5, -1.0, 5.2]}, "relaxation_volume_Å3": {"r²SCAN": 16.7, "HSE06": 16.1, "PBEsol": 15.4}, "relaxation_volume_with_the_Fermi_level_at_the_conduction_band_Å3": {"r²SCAN": 17.1, "HSE06": 16.5, "PBEsol": 15.6}}, "hop": {"largest_moves_between_its_ends": "Cr by (-3.1, 0.0, 0.0) Å", "barrier_eV": {"r²SCAN": 3.22, "HSE06": 3.47, "PBEsol": 3.1}, "migration_dipole_eV": {"r²SCAN": [-0.2, 5.1, 30.9, 5.8, -0.4, 2.5], "HSE06": [-0.2, 5.5, 30.9, 5.6, -0.4, 2.8], "PBEsol": [-1.9, 6.1, 29.1, 4.5, -1.0, 5.2]}, "migration_volume_Å3": {"r²SCAN": 8.5, "HSE06": 8.4, "PBEsol": 8.1}, "slopes_of_the_barrier": {"meV_per_%_of_biaxial_strain": {"(0 0 1)": {"r²SCAN": 5, "HSE06": 8, "PBEsol": 20}}, "meV_per_%_of_strain_under_uniaxial_stress": {"[1 0 0]": {"r²SCAN": 34, "HSE06": 38, "PBEsol": 57}, "[1 1 0]": {"r²SCAN": -40, "HSE06": -43, "PBEsol": -71}, "[0 1 0]": {"r²SCAN": 12, "HSE06": 15, "PBEsol": 38}}}, "classical_rates_with_an_assumed_prefactor_of_1e13_per_s": {"at_400_°C": {"log10_of_hops_per_s": {"r²SCAN": -11.1, "HSE06": -13.0, "PBEsol": -10.2}, "factor_at_1_GPa_of_pressure": {"r²SCAN": 0.4, "HSE06": 0.41, "PBEsol": 0.42}, "range_of_the_methods_in_decades": 2.8}, "at_1000_°C": {"log10_of_hops_per_s": {"r²SCAN": 0.2, "HSE06": -0.7, "PBEsol": 0.7}, "factor_at_1_GPa_of_pressure": {"r²SCAN": 0.62, "HSE06": 0.62, "PBEsol": 0.63}, "range_of_the_methods_in_decades": 1.5}}}, "agreement_of_the_methods": "Each of the defect's volumes and slopes has 3 methods. Of the 9 that aren't close to zero, they agree on every sign, and their range is a median 13% of the largest size.", "series_in_r²SCAN": {"hydrostatic_pressure": {"volume_change_%": [-1.5, 0.0, 1.5], "pressure_GPa": [3.51, 0.0, -3.3], "lowest_form": {"mean_distance_from_Cr_to_its_3_nearest_Si_Å": [2.121, 2.128, 2.135]}, "saddle": {"mean_distance_from_Cr_to_its_1_nearest_C_Å": [1.748, 1.755, 1.761]}, "barrier_eV": [3.406, 3.224, 3.045]}, "biaxial_strain_on_(0 0 1)": {"strain_%": [-2.0, -1.0, 0.0, 1.0, 2.0], "stress_GPa": [-13.58, -6.51, 0.0, 5.98, 11.45], "volume_change_per_unit_strain": 1.82, "lowest_form": {"mean_distance_from_Cr_to_its_3_nearest_Si_Å": [2.102, 2.115, 2.128, 2.142, 2.156]}, "saddle": {"mean_distance_from_Cr_to_its_1_nearest_C_Å": [1.748, 1.748, 1.755, 1.766, null]}, "barrier_eV": [3.136, 3.2, 3.224, 3.211, null]}, "uniaxial_stress_along_[1 0 0]_unless_another_is_named": {"strain_%": [-1.0, 0.0, 1.0], "stress_GPa": [-5.12, 0.0, 4.86], "volume_change_per_unit_strain": 0.73, "lowest_form": {"mean_distance_from_Cr_to_its_3_nearest_Si_Å": [2.123, 2.128, 2.134]}, "saddle": {"direction": ["[1 0 0]", null, "[1 1 0]"], "mean_distance_from_Cr_to_its_1_nearest_C_Å": [1.755, 1.755, 1.757]}, "barrier_eV": [3.189, 3.224, 3.234]}}, "run_times": ["r²SCAN relaxation and search for lower states of the perfect supercell, in the DFT code (160 atoms): 89 s on 8 vCPUs (AMD EPYC).", "r²SCAN relaxation and search for lower states, in the DFT code (161 atoms): 132 s on 8 vCPUs (AMD EPYC).", "r²SCAN relaxations and searches for lower states under strain of the perfect supercell, in the DFT code, 4 runs (160 atoms): 114 to 222 s each on 8 vCPUs (AMD EPYC).", "r²SCAN relaxations and searches for lower states under strain, in the DFT code (161 atoms): 2,480 s on 8 vCPUs (Intel Xeon).", "r²SCAN saddle search and search for lower states, in the DFT code (161 atoms): 5,014 s on 8 vCPUs (Intel Xeon).", "r²SCAN saddle searches and searches for lower states under strain, in the DFT code (161 atoms): 32,366 s on 8 vCPUs (Intel Xeon).", "HSE06 relaxation and search for lower states of the perfect supercell, in the DFT code (160 atoms): 23 s on one H100.", "HSE06 relaxation and search for lower states, in the DFT code (161 atoms): 33 s on one H100.", "HSE06 saddle search and search for lower states, in the DFT code (161 atoms): 34 s on one H100.", "PBEsol relaxation and search for lower states of the perfect supercell, in the DFT code (160 atoms): 33 s on 8 vCPUs (AMD EPYC).", "PBEsol relaxation and search for lower states, in the DFT code (161 atoms): 126 s on 8 vCPUs (Intel Xeon).", "PBEsol saddle search and search for lower states, in the DFT code (161 atoms): 1,040 s on 8 vCPUs (Intel Xeon)."]}